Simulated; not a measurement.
{"formula": "V12Ga3As", "space_group": "Pmmm", "property": "relaxed structure and formation energy", "method": {"name": "r²SCAN", "program": "dft", "known_error": "On magnetic metals in our tests, it missed measured formation enthalpies by 0.08 eV per atom and volumes by 2% on average. Its competing phases and elements may have used any of our builds. Put on one zero, their energies agreed within 0.13 meV per atom in nine of ten, but about one magnetic run in fifty ended in another state."}, "notes": ["A learned potential took the relaxation's first steps, and DFT finished it. No distortion of lower symmetry was looked for, except any that an order of spins or orbitals brings, so the crystal may be unstable against one.", "The hull is built from a list of measured and predicted phases of these elements, in the same method. Most of those were relaxed by a learned potential and then loosely by DFT, which in a few left the potential's cell as it was.", "In our tests the cohesive energies of 22 transition metals missed by 0.4 eV per atom on average, and a compound carries its elements' errors in proportion.", "The states at the Fermi level are averaged over about 0.1 eV.", "A label such as V1 counts that element's sites, in the structure's order.", "Our list of phases has no other structure of this formula, so none was compared.", "r²SCAN can give a metal moments that are too large, or that the real one lacks, and can choose the wrong order."], "caution": "Some of these results are doubtful; see the notes after them.", "values": {"formation_energy_eV_per_atom": -0.303, "energy_above_hull_meV_per_atom": 37, "cohesive_energy_eV_per_atom": 4.52, "band_gap_eV": 0.0, "states_at_fermi_level_per_eV_per_atom": 1.24, "unenhanced_sommerfeld_coefficient_mJ_per_K2_per_mol_of_atoms": 2.93, "density_g_per_cm3": 6.91, "volume_Å3_per_atom": 13.46, "magnetic_order": "antiferromagnetic", "kind_of_order_is_decided_in_this_method": false, "net_moment_μB_per_formula_unit": 0.0, "dimensions_of_bonding": 3, "is_polar": false, "nearest_neighbours_Å": {"V–V": 2.31, "V–As": 2.63, "V–Ga": 2.65}, "neighbours": {"V1 and V3": "10 V (2 at 2.36 to 2.39 and 8 at 2.92 to 2.94 Å) and 4 Ga at 2.65 to 2.68 Å", "V2 and V4": "10 V (2 at 2.31 to 2.43 and 8 at 2.87 to 2.93 Å), 2 As at 2.65 Å and 2 Ga at 2.66 Å", "V5": "10 V (2 at 2.37 to 2.39 and 8 at 2.87 to 2.94 Å), 1 As at 2.63 Å and 3 Ga (2 at 2.65 and 1 at 2.70 Å)", "Ga1 and Ga2": "12 V at 2.65 to 2.70 Å [icosahedron]", "As": "12 V (4 at 2.63 and 8 at 2.65 Å) [AsV₁₂ icosahedron]"}, "lowest_mixture_of_other_formulas": [{"formula": "V3Ga", "space_group": "Fm-3m", "share_of_atoms": 0.75, "formation_energy_eV_per_atom": -0.278, "structure_is_from": "our own calculations"}, {"formula": "V3As", "space_group": "Pm-3n", "share_of_atoms": 0.25, "formation_energy_eV_per_atom": -0.527, "structure_is_from": "the Materials Project"}], "energy_above_that_mixture_meV_per_atom": 37}, "structure": {"cell": {"a": 4.764, "b": 4.747, "c": 9.52}, "sites": [["V", "2m", 0, 0.2514, 0], ["V", "2n", 0, 0.2564, 0.5], ["V", "2s", 0.5, 0, 0.1247], ["V", "2s", 0.5, 0, 0.3752], ["V", "4x", 0.2492, 0.5, 0.2543], ["Ga", "1f", 0.5, 0.5, 0], ["Ga", "2q", 0, 0, 0.2518], ["As", "1h", 0.5, 0.5, 0.5]], "relaxed_in": "r²SCAN", "before_relaxation": {"source": "a calculated one from the Alexandria database", "space_group": "Pmmm", "cell": {"a": 4.77, "b": 4.783, "c": 9.523}, "sites": [["V", "2m", 0, 0.2516, 0], ["V", "2n", 0, 0.253, 0.5], ["V", "2s", 0.5, 0, 0.1222], ["V", "2s", 0.5, 0, 0.3753], ["V", "4x", 0.2499, 0.5, 0.2521], ["Ga", "1f", 0.5, 0.5, 0], ["Ga", "2q", 0, 0, 0.2506], ["As", "1h", 0.5, 0.5, 0.5]]}}, "notes_on_the_results": {"notes": ["The formation energy is relative to bcc V, α-Ga and black As (not its usual form).", "The relaxed crystal is itself among the listed phases, one from Alexandria.", "The magnetic order is undecided, since the lowest states are too close to rank with confidence."]}, "run_times": {"relaxation_and_ground_state": ["The learned potential PET-OMat, first guess at the structure, which DFT may not use (16 atoms): 8 s on 4 vCPUs (AMD EPYC).", "r²SCAN single point, 3 runs (16 atoms): from 18 s to 31 s (both of those: 48 k-points, spin-polarised) on 4 vCPUs (AMD EPYC), summing to 67 s.", "r²SCAN single point, 63 runs (spin-polarised): from 12 s (16 atoms, 216 k-points, light settings) to 2.0 min (32 atoms, 216 k-points) on 16 vCPUs, summing to 37 min.", "r²SCAN relaxation, 4 runs (spin-polarised): from 23 s (16 atoms, 180 k-points, 5 steps) to 1.9 min (32 atoms, 108 k-points, 6 steps) on 16 vCPUs (AMD EPYC), summing to 5.0 min.", "r²SCAN single point (16 atoms, 216 k-points, spin-polarised, light settings): 2.6 min on 16 vCPUs (AMD EPYC).", "r²SCAN single point with band energies (32 atoms, 216 k-points, bands at 109 k-points, spin-polarised): 3.9 min on 16 vCPUs (AMD EPYC).", "Together these used 13 vCPU-hours."]}}